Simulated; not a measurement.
{"formula": "Zr3Pt12Ga", "space_group": "P4/mmm", "property": "optical response and colour of a metal", "method": {"name": "r²SCAN", "program": "dft", "known_error": "In our tests on 21 metals, its reflectance near 633 nm missed the measured one by 4 percentage points in the median, but by 19 to 28 in copper, TiN and AuAl₂, and in an earlier test by 38 in VN."}, "notes": ["The spectrum is that of independent particles, without local fields or spin–orbit coupling. The free electrons' damping isn't calculated, but taken as 0.1 eV. The transitions between bands are smeared by 0.1 eV, and their lifetimes, which would smooth peaks and dips, are left out.", "A reflectance is a flat surface's at normal incidence, and the colour is that of its mirror reflection in daylight. They and ε are means over polarisations. The film is free-standing and has that mean ε, and the sunlight is AM1.5G. The sphere is far smaller than the wavelength, and a value for a range is a mean over photon energy. The dip is the lowest clear local minimum from 390 to 750 nm, and its place is only rough.", "The lowest plasmon is taken as the first energy at which ε₁ rises through zero with an ε₂ under 2, or under 5 if that zero is sharp. The strongest peak of energy loss can lie far higher. Over 8 eV ε₁ often grazes zero, so the plasmon can be many eV wide, and another zero could have counted. Its energy hasn't been tested against measurement."], "structure": {"cell": {"a": 4.003, "c": 15.914}, "sites": [["Zr", "1a", 0, 0, 0], ["Zr", "2g", 0, 0, 0.2555], ["Pt", "1c", 0.5, 0.5, 0], ["Pt", "1d", 0.5, 0.5, 0.5], ["Pt", "2h", 0.5, 0.5, 0.2528], ["Pt", "4i", 0, 0.5, 0.1265], ["Pt", "4i", 0, 0.5, 0.3785], ["Ga", "1b", 0, 0, 0.5]], "relaxed_in": "r²SCAN", "starting_structure": "a guess, made by putting other elements into a known structure and scaling its cell"}, "values": {"unscreened_plasma_energy_of_free_electrons_eV": 2.51, "least_unscreened_plasma_energy_over_polarisations_eV": 2.29, "polarisation_of_plasmon_and_onset": "across c", "lowest_plasmon_eV": 13.05, "interband_onset_eV": null, "reflectance_percent": {"450 nm": 60, "550 nm": 55, "633 nm": 61, "650 nm": 62}, "permittivity_at_633_nm": {"ε1": 8.4, "ε2": 39}, "dip_in_reflectance": {"wavelength_nm": 550, "reflectance_percent": 55}, "interband_ε2": {"0.5 eV": 22, "0.75 eV": 22, "1 eV": 17, "1.25 eV": 23, "1.5 eV": 33, "2 eV": 36, "3 eV": 25, "5 eV": 9.4}, "colour_CIELAB": {"L*": 80, "a*": 3, "b*": -2, "C*": 4}, "sunlight_absorbed_by_an_opaque_piece_percent": 43, "daylight_through_a_10_nm_film_percent": 13, "width_of_hyperbolic_range_eV": 0.0, "absorption_of_a_small_sphere_in_water_um2_per_um3": {"400 to 700 nm": 7.9, "700 to 1350 nm": 2.0}, "mean_interband_ε2_from_800_to_2500_nm": 23}, "ground_state": {"method": "r²SCAN", "program": "dft", "energy_above_hull_meV_per_atom": 1, "magnetic_order": "none"}, "notes_on_the_results": {"notes": ["The free electrons' plasma energy is 2.51 eV (2.6 across c and 2.3 along c). The plasmon is given for light polarised across c, where the crystal conducts best. That polarisation's ε₁ first rises through zero at 0.39 eV, but with an ε₂ of 30 that is too damped to count as a plasmon. The lowest zero that is sharp, or has little loss, is the plasmon at 13.05 eV.", "Up to 8 eV, the mean ε₂ of the transitions between bands has a local peak of 43 at 1.8 eV. For light polarised across c, the ε₂ of the transitions between bands is already over 1 at 0.3 eV, the lowest energy that is looked at, so no onset is given. A clear window, in which it stays under 1 just above the plasmon, is looked for only where the plasmon lies under 5 eV.", "At 633 nm, depending on the polarisation, it reflects 60% across c and 63% along c, a contrast of 3 points.", "The absorption of a small sphere of it in water has no strong, clear peak between 0.5 and 5 eV, but rises to 55 μm² per μm³ by 5 eV. The sphere's plasmon needs ε₁ near −3.5 and a small ε₂.", "From 2.72 eV to 3.02 eV, ε₁ is negative for one polarisation and positive for another, and that is the widest of several such stretches. But to count as hyperbolic it has to be larger in size than ε₂ in both, and no such range is 0.05 eV wide. Within that stretch it comes nearest at 2.86 eV, where ε is −3.1 + 27i across c and 3.1 + 28i along c."]}, "run_times": {"this_property": ["r²SCAN single point with independent-particle optics (16 atoms, 256 k-points, 128-point k-mesh for the optics, 287 bands, k·p interpolation between the k-points): 6.5 min on 4 vCPUs (Intel Xeon)."]}}